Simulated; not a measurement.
{"formula": "Ba3Ca3As4P2", "space_group": "P-62m", "property": "refractive index and optical absorption", "method": {"name": "r²SCAN+rVV10 by independent particles, moved to HSE06's gap, without excitons, local fields, phonons or spin–orbit coupling", "program": "dft", "known_error": "In our tests on 54 crystals with direct gaps over 1.2 eV, it missed the refractive index measured below the gap by 3% on average, while Abbe numbers were about a quarter too high, and absorption near the edge was often only half the measured."}, "notes": ["Local fields, which are strong in a molecule or a molecular ion, would lower the index most along its bonds, and can halve the birefringence."], "caution": "Some of these results are doubtful; see the notes after them.", "values": {"refractive_index_at_long_wavelengths": 2.73, "electronic_permittivity": 7.43, "refractive_index_at_589_nm": 3.28, "refractive_index_at_589_nm_by_polarisation": {"across c": 2.9, "along c": 3.94}, "birefringence_at_long_wavelengths": 0.486, "birefringence_at_589_nm": 1.035, "abbe_number": null, "onset_of_direct_absorption_at_1_per_μm_eV": 1.63, "onset_above_band_gap_eV": 0.71, "onset_of_direct_absorption_at_10_per_μm_eV": 2.19, "direct_absorption_at_589_nm_per_μm": 7.5, "efficiency_of_an_ideal_solar_cell_0.5_μm_thick_by_direct_absorption_percent": 14.8}, "structure": {"cell": {"a": 8.148, "c": 6.315}, "sites": [["Ba", "3f", 0.3578, 0, 0], ["Ca", "3g", 0.6937, 0, 0.5], ["As", "4h", "1/3", "2/3", 0.3065], ["P", "2e", 0, 0, 0.1889]], "relaxed_in": "r²SCAN+rVV10", "starting_structure": "a calculated one from the Open Quantum Materials Database"}, "ground_state": {"method": "r²SCAN+rVV10", "program": "dft", "energy_above_hull_meV_per_atom": 65, "magnetic_order": "none"}, "notes_on_the_results": {"notes": ["Every transition is moved up by 0.46 eV, which makes the least direct gap 1.40 eV, as in HSE06. The band gap in HSE06 is 0.92 eV, and without phonons nothing is absorbed between the two.", "The transition across r²SCAN+rVV10's least direct gap, at H, is forbidden or nearly so: its Kane energy 2|p|²/m is under 0.01 eV. The first transition at that point whose mean Kane energy is 1 eV or more lies 2.05 eV higher.", "The polarisations' onsets lie close together: their spread, from where one reaches 1 per μm to where all do, is 0.07 eV.", "Up to 8 eV, the mean ε₂, smoothed by 0.1 eV, has peaks of 4.3 at 2.4 eV, 13 at 3.8 eV and 11 at 5.1 eV.", "Light of 589 nm lies above the direct gap, so the index there is the real part of a complex one, which we haven't tested and which can change fast with the wavelength. The mean index doesn't rise from 656 nm to 486, where it is 3.16 and 2.91, so it has no Abbe number.", "Sunlight (AM1.5G) offers 52.0 mA/cm² above the band gap of 0.92 eV, of which a film 500 nm thick on a mirror, with no reflection at its front, absorbs 26.1 by direct transitions. With only the radiative loss of a perfect absorber with that gap, a film's efficiency would be 14.8%. With so indirect a gap a real film also absorbs with a phonon's help, as silicon does, and could be far more efficient.", "Spin–orbit coupling, which is left out, narrows the band gap by 0.07 eV, and may move the onsets by as much.", "The onsets share the error of HSE06's gap. In our tests on 27 semiconductors to which it gave under 1 eV, HSE06 missed the measured gap by 0.2 eV on average.", "The remaining notes are on the crystal's structure and ground state.", "At its size, the gap in r²SCAN+rVV10 is typically 20 to 40% too narrow, by our tests, and can be under half the real one."]}, "run_times": {"this_property": ["HSE06 single point with band energies (12 atoms, 80 k-points, bands at 3 k-points): 54 s on 16 vCPUs (AMD EPYC).", "r²SCAN+rVV10 single point with independent-particle optics (12 atoms, 150 k-points, 159 bands, k·p interpolation between the k-points): 2.0 min on 4 vCPUs (AMD EPYC).", "r²SCAN+rVV10 single point with independent-particle optics (12 atoms, 150 k-points, 1 k-point for the optics, 50 empty bands): 60 s on 4 vCPUs (AMD EPYC).", "Together these used 27 vCPU-minutes."]}}